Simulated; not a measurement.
{"formula": "Rb6Ba4Cu12Se13", "space_group": "Im-3", "property": "band gap", "method": {"name": "HSE06, without phonons or spin–orbit coupling, but for the values that name the coupling", "program": "dft", "known_error": "In our tests on 80 compounds of Cu or Ag, HSE06 missed the measured gap by 0.35 eV on average, and was usually too narrow."}, "values": {"band_gap_eV": 1.79, "gap_type": "direct", "valence_top_at": "Γ", "conduction_bottom_at": "Γ", "least_direct_gap_eV": 1.79, "band_gap_with_spin_orbit_eV": 1.75}, "structure": {"cell": {"a": 12.062}, "sites": [["Rb", "12e", 0.1485, 0, 0.5], ["Ba", "8c", 0.25, 0.25, 0.25], ["Cu", "24g", 0, 0.1956, 0.1018], ["Se", "2a", 0, 0, 0], ["Se", "24g", 0, 0.1593, 0.2956]], "relaxed_in": "r²SCAN+rVV10", "starting_structure": "a measured one from the Crystallography Open Database"}, "ground_state": {"method": "r²SCAN+rVV10", "program": "dft", "energy_above_hull_meV_per_atom": 26, "band_gap_eV": 1.02, "magnetic_order": "none"}, "notes_on_the_results": {"notes": ["The gap with spin–orbit coupling is HSE06's, less the 0.04 eV that the coupling takes from the gap in r²SCAN on this structure."]}, "run_times": {"this_property": ["HSE06 single point with band energies (35 atoms, 2×2×2 k-mesh, bands at 1 k-point): 38 s on 32 vCPUs (Intel Xeon).", "r²SCAN single point (35 atoms, 3×3×3 k-mesh): 23 s on 4 vCPUs (AMD EPYC).", "r²SCAN single point (35 atoms, 4×4×4 k-mesh): 15 s on 16 vCPUs (AMD EPYC).", "r²SCAN single point with band energies (35 atoms, 3×3×3 k-mesh, bands at 8 k-points): 19 s on 16 vCPUs (AMD EPYC).", "r²SCAN single point with band energies (35 atoms, 3×3×3 k-mesh, bands at 2 k-points): 24 s on 4 vCPUs (AMD EPYC).", "r²SCAN+SOC single point with band energies (35 atoms, 3×3×3 k-mesh, with a search for the band edges over many further k-points): 69 s on 16 vCPUs (AMD EPYC).", "Together these used 51 vCPU-minutes.", "Of these, the runs added for a study of the band edges with spin–orbit coupling (methods run: r²SCAN, r²SCAN+SOC) used 31 vCPU-minutes.", "A calculation may also rest on runs that weren't added for it."]}}